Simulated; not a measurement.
{"formula": "CdTe", "space_group": "F-43m", "property": "relaxed structure and ground state", "method": {"name": "PBEsol", "program": "VASP 6.6.1", "in_general": "The crystal is relaxed with density functional theory in VASP, a plane-wave PAW code, using PBEsol, a GGA functional, with spin. DFT starts from a learned potential's guess (PET-MAD or PET-OMat) where that lies near the starting structure, and from the starting structure too where the guess goes far. A few collinear magnetic orders are tried wherever a moment survives, and the relaxation keeps the starting symmetry unless such an order lowers it. All this is at 0 K, for perfectly ordered crystals, without zero-point energy, spin–orbit coupling, a Hubbard U or long-range dispersion forces. VASP gives the energies, forces and stresses, and our own optimiser moves the atoms and the cell, with the stress corrected for the finite cutoff.", "caveats": ["Spin–orbit coupling, which is left out, may narrow this gap. In our tests on 257 tellurides, pooled over methods from PBE and r²SCAN to hybrids and G₀W₀, it took 0.2 eV off the gap in the median, and up to 0.6."]}, "values": {"volume_Å3_per_atom": 34.19, "density_g_per_cm3": 5.83, "formation_energy_eV_per_atom": -0.383, "band_gap_eV": 0.64, "least_direct_gap_eV": 0.64, "magnetic_order": "none"}, "structure": {"cell": {"a": 6.491}, "sites": [["Cd", "4a", 0, 0, 0], ["Te", "4c", 0.25, 0.25, 0.25]], "relaxed_in": "PBEsol", "starting_structure": "a measured one from the Crystallography Open Database", "before_relaxation": {"space_group": "F-43m", "cell": {"a": 6.48}, "sites": [["Cd", "4a", 0, 0, 0], ["Te", "4c", 0.25, 0.25, 0.25]]}}, "measured": ["Measured at an unlisted temperature: a = 6.480 Å (Wyckoff, Crystal Structures, volume 1, 1963; COD 9008840). The relaxed volume is 0.5% larger."], "notes_on_the_results": {"notes": ["Relaxed CdTe: space group F-43m, 2 atoms in the primitive cell, 34.19 Å³ per atom, 5.83 g/cm³", "Neighbours: Cd has 4 Te at 2.81 Å [CdTe₄ tetrahedron]. Te has 4 Cd at 2.81 Å.", "Formation energy: −0.383 eV per atom, from hcp Cd (space group P6_3/mmc) and trigonal Te (space group P3_121).", "Magnetism: no moments survive from a start with parallel spins.", "Band gap (PBEsol): 0.64 eV, direct, at Γ. Spin–orbit coupling, which is left out, may narrow this gap. In our tests on 257 tellurides, pooled over methods from PBE and r²SCAN to hybrids and G₀W₀, it took 0.2 eV off the gap in the median, and up to 0.6."]}, "run_times": {"this_calculation": ["VASP, PBEsol single point, 3 runs (2 atoms): from 10 s (7×7×7 k-mesh) to 13 s (4×4×4 k-mesh, spin-polarised, light settings) on 16 vCPUs, summing to 34 s.", "The learned potential PET-OMat, finite-difference Hessian to precondition DFT's relaxation (2 atoms): 8 s on 4 vCPUs (Intel Xeon).", "VASP, PBEsol relaxation (2 atoms, 5×5×5 k-mesh, 3 steps): 17 s on 16 vCPUs (AMD EPYC).", "VASP, PBEsol single point with band energies (2 atoms, 7×7×7 k-mesh, bands at 74 k-points): 21 s on 16 vCPUs (AMD EPYC).", "Together these used 20 vCPU-minutes."]}}